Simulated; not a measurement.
{"formula": "AgAlP2S6", "space_group": "C2", "property": "Seebeck coefficient against doping and temperature", "of": {"carriers": "holes"}, "method": {"name": "Boltzmann equation at a constant relaxation time, on HSE06's bands with spin–orbit coupling, as our own script fitted them to its levels and r²SCAN's", "program": "The DFT code and BoltzTraP2 26.3.1", "known_error": "In our only tests with gaps over 1 eV in r²SCAN, on three oxides and TiCoSb, whose gaps reach 2.2 eV, it fell short of all 14 measured coefficients, typically by a third."}, "notes": ["BoltzTraP2 interpolated the bands from 217 k-points that symmetry leaves distinct, and misses further points near the edges by about 3 meV.", "Each mass is that of one parabolic band with as many holes and the same conductivity or Seebeck coefficient.", "The values without an axis are for grains of all orientations side by side. In so low a symmetry the axes are the conductivity's principal ones, which are found anew at each doping and temperature.", "While one sign of carrier conducts, the coefficient depends on how the relaxation time changes with energy, and not on its length. The second set of values has scattering in proportion to the density of states, which in doped crystals missed measurements by more, nearly always falling short, and sometimes had the wrong sign.", "The highest power factor is sought among the dopings of 10¹⁷ to 10²¹ per cm³ that give the coefficient the carriers' own sign, and leave the Fermi level within 0.5 eV of the gap.", "Doping only moves the Fermi level in the static crystal's bands, which is crude at 10²¹ per cm³. Phonon drag and polarons are left out, and whether the crystal can be so doped or so heated isn't calculated.", "The remaining notes are on the crystal's structure and ground state.", "r²SCAN+rVV10 puts Cu's and Ag's filled d levels too high, so such a compound's gap is typically 0.6 to 1.1 eV too narrow, and can close."], "structure": {"cell": {"a": 6.016, "b": 10.429, "c": 6.762, "beta": 106.75}, "sites": [["Ag", "2a", 0, 0, 0], ["Al", "2a", 0, 0.666, 0], ["P", "4c", 0.0554, 0.3334, 0.1697], ["S", "4c", 0.2134, 0.506, 0.2516], ["S", "4c", 0.2265, 0.6803, 0.7514], ["S", "4c", 0.2549, 0.8131, 0.249]], "relaxed_in": "r²SCAN+rVV10", "starting_structure": "a calculated one, made by putting other elements into a structure from the Materials Project or the Crystallography Open Database and relaxing it with the learned potential PET-OMat"}, "values": {"net_doping_per_cm3": [1e+18, 1e+19, 1e+20, 1e+21], "seebeck_coefficient_microvolt_per_K": {"300 K": [518, 324, 169, 84], "600 K": [671, 474, 286, 126], "900 K": [738, 540, 345, 162]}, "seebeck_coefficient_with_scattering_by_density_of_states_microvolt_per_K": {"300 K": [430, 236, 64, 4], "600 K": [550, 353, 164, 28], "900 K": [629, 431, 237, 70]}, "seebeck_coefficient_by_axis_microvolt_per_K": {"best conducting": {"300 K": [514, 320, 160, 66], "600 K": [654, 456, 268, 108], "900 K": [721, 523, 327, 146]}, "second": {"300 K": [525, 332, 180, 108], "600 K": [695, 498, 311, 146], "900 K": [761, 562, 366, 178]}, "third": {"300 K": [516, 324, 191, 79], "600 K": [688, 491, 301, 127], "900 K": [747, 549, 353, 170]}}, "conductivity_over_relaxation_time_1e18_per_ohm_m_s": {"300 K": [0.032, 0.32, 2.8, 19], "600 K": [0.021, 0.21, 2.0, 15], "900 K": [0.014, 0.14, 1.4, 11]}, "conductivity_over_relaxation_time_by_axis_1e18_per_ohm_m_s": {"best conducting": {"300 K": [0.059, 0.58, 5.2, 29], "600 K": [0.035, 0.35, 3.2, 21], "900 K": [0.022, 0.22, 2.1, 16]}, "second": {"300 K": [0.028, 0.28, 2.5, 22], "600 K": [0.021, 0.21, 2.0, 18], "900 K": [0.016, 0.16, 1.6, 14]}, "third": {"300 K": [0.0094, 0.092, 0.78, 6.4], "600 K": [0.007, 0.07, 0.67, 5.0], "900 K": [0.0051, 0.051, 0.5, 4.0]}}, "fermi_level_below_the_valence_band_top_eV": {"300 K": [-0.09, -0.02, 0.05, 0.17], "600 K": [-0.26, -0.14, -0.01, 0.14], "900 K": [-0.47, -0.29, -0.11, 0.09]}, "conductivity_mass_in_electron_masses": {"300 K": [0.88, 0.89, 1.0, 1.5], "600 K": [1.3, 1.4, 1.4, 1.9], "900 K": [2.0, 2.0, 2.0, 2.5]}, "seebeck_mass_in_electron_masses": {"300 K": [1.2, 1.2, 1.6, 2.9], "600 K": [2.0, 2.0, 2.1, 2.4], "900 K": [2.2, 2.2, 2.2, 2.3]}, "highest_power_factor_over_relaxation_time_1e10_W_per_m_K2_s": {"300 K": 14, "600 K": 25, "900 K": 30}, "doping_at_that_power_factor_per_cm3": {"300 K": 6e+20, "600 K": 6e+20, "900 K": 8e+20}, "seebeck_coefficient_at_that_power_factor_microvolt_per_K": {"300 K": 105, "600 K": 162, "900 K": 182}, "gap_of_these_bands_eV": 2.81}, "ground_state": {"method": "r²SCAN+rVV10", "program": "dft", "energy_above_hull_meV_per_atom": 0, "magnetic_order": "none"}, "notes_on_the_results": {"notes": ["The bands are r²SCAN's, corrected by a fit to HSE06's own levels at 56 k-points. Near the edges the fit misses a point that is left out of it by about 3 meV, on average.", "The bands have a gap of 2.81 eV, against a gap of 2.18 eV in r²SCAN with spin–orbit coupling.", "Within 0.3 eV of their top, the valence bands have maxima at the zone-boundary point k = (0, 1, 0) (one valley) and at the zone-boundary point k = (0.5, 0.5, −0.5) (2 valleys, in one spin–orbit branch, 0.15 eV lower). Here k is in the reciprocal axes of the conventional cell. Valleys with a barrier of under 15 meV between them count as one. Where the coupling parts the spins, a valley that is named for a point may lie beside it."]}, "run_times": {"this_property": ["r²SCAN single point, 2 runs (10 atoms): 9 s (48 k-points) and 16 s (180 k-points) on 4 vCPUs (AMD EPYC).", "r²SCAN single point with band energies (10 atoms, 48 k-points, bands at 118 k-points): 10 s on 16 vCPUs (AMD EPYC).", "r²SCAN single point with band energies (10 atoms, 48 k-points, bands at 20 k-points): 10 s on 4 vCPUs (AMD EPYC).", "r²SCAN+SOC single point with band energies, 6 runs (10 atoms, 48 k-points): from 6 s (bands at 10 k-points) to 27 s (bands at 140 k-points) on 16 vCPUs (AMD EPYC), summing to 80 s.", "Gaussian-process model of a hybrid's correction to the bands, 3 runs: 2 s each on 4 vCPUs (AMD EPYC), summing to 6 s.", "HSE06+SOC single point with band energies, 2 runs (10 atoms, 3×3×3 k-mesh, light settings): 1.8 min (bands at 26 k-points) and 2.0 min (bands at 20 k-points) on 16 vCPUs.", "BoltzTraP2, band interpolation and Boltzmann transport (10 atoms, 12 bands, 217 irreducible k-points): 6 s on 4 vCPUs (AMD EPYC).", "BoltzTraP2, band interpolation and search for valleys (10 atoms, 12 bands, 217 irreducible k-points): 4 s on 4 vCPUs (AMD EPYC).", "Together these used 88 vCPU-minutes."]}}